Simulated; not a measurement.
{"molecule": "BH2Me", "what": "The cross section and rate for the ionisation of methylborane by electrons, with its polarisability, in the gas", "formula": "CH5B", "ligands": {"Me": "methyl"}, "about": "Each species is calculated as one molecule in vacuum, in its lowest form found. Molecules are chosen to fill series, and some have never been made.", "series": ["The ions of MH2Me, in the gas", "The ions of BMeX2, in the gas", "The ions of BH2X, in the gas", "The ions of BHₙMe, in the gas", "The ions of BH₃₋ₙMeₙ, in the gas"], "method": {"structure": "The lowest form found of the neutral, a singlet, from starts that the learned potential OrbMol-v2 proposed. It was relaxed in ωB97X-D3(BJ), in PySCF.", "cross_section": "The binary-encounter-Bethe (BEB) model of Kim and Rudd (Phys. Rev. A 50, 3954), a formula with no fitted constant, on the binding and kinetic energies of Hartree–Fock orbitals from PySCF 2.15.1. Those are in def2-TZVP. The level with the largest share (100%) of the orbital that ωB97X-D3(BJ)'s ion lacks is moved to ωB97M-V's vertical ionisation energy, as is any that lies above that, and the others keep Hartree–Fock's energies, which are often too deep. The rates depend strongly on those levels, so they're rougher than the peak. It's the total over all the ions that a collision gives, but leaves out excitation followed by autoionisation. Orbitals of like energies are listed together.", "on_G₀W₀'s_levels": "The same sum, on ωB97X-D3(BJ)'s orbitals in that basis, with their binding energies from PySCF's G₀W₀ (density-fitted, by analytic continuation), and with no level moved. Each estimates a band of the photoelectron spectrum, without spin–orbit coupling, though beyond about 20 eV a real band often breaks up into satellites. Levels that DFT puts deeper than 40 eV only keep DFT's energies, and are marked so. A level's make-up is Löwdin's, in the free atoms' orbitals.", "dipole_and_polarisability": "ωB97M-V without its VV10 term, in PySCF, with all electrons in x2c-TZVPPall and diffuse functions. The polarisability is the electronic part alone, from the dipole in small static fields."}, "checks_against_measurements": ["On 13 measured peak cross sections of main-group molecules (etchants, CO2 and halides of Si, Ga, Ge and Sn), BEB on Hartree–Fock's levels is off by a mean of 1.54 Å² (20.6%), and it misses the limits that were set beforehand (20% in values, 50% in their differences, and 85% of those with the right sign). Its mean signed error is -9.8%, and its largest is 3.71 Å². Its differences between related molecules are 38% off, and 10 of the 11 that are clearly not zero have the right sign. On those 13, BEB on G₀W₀'s levels is off by 22.7%, and misses the limits too. On 7 more (alcohols, oxides of nitrogen and C2H2), which are too few to judge, the two are off by 12.5% and 20.6%, or 16.1% and 19.5% with a rough value for SiMe4.", "The rates, and the cross sections away from the peak, aren't checked.", "On 240 measured photoelectron bands up to 20 eV, of 50 small closed-shell molecules with no metal (matched in order), G₀W₀ is off by a mean of 0.24 eV (1.6%) and at most 1.0 eV, which passes the limit of 3% that was set beforehand. On 58 measured first bands of closed shells, many with heavy atoms, G₀W₀ is off by a mean of 0.15 eV (1.3%) and at most 0.5 eV, which passes the limit of 3% that was set beforehand. Radicals' aren't checked.", "On 16 measured polarisabilities (of hydrides, halides, three metallocenes and OsO4), ωB97M-V is off by a mean of 0.31 Å³ (3.6%), which passes the limit of 6% that was set beforehand, as do its trends. It had no case like this one, so this counts as unchecked."], "vertical_ionisation_energy_eV": {"ωB97M-V": 11.89, "PBE0-D3(BJ)": 11.67, "r²SCAN-D4": 11.49, "B2GP-PLYP-D3(BJ)": 11.93, "CCSD(T)": 12.13}, "Hartree–Fock_orbitals_[binding_eV,kinetic_eV,electrons]": [[12.6, 22.2, 2, "moved to the ionisation energy"], [12.9, 28.6, 2], [14.9, 24.9, 2], [15.6, 23.2, 2], [18.1, 25.3, 2], [25.9, 33.2, 2], [206.8, 296.7, 2], [304.7, 435.8, 2]], "BEB_cross_section_Å²": {"12 eV": 0.0114, "15 eV": 0.495, "20 eV": 1.86, "30 eV": 3.86, "50 eV": 5.41, "70 eV": 5.68, "100 eV": 5.47, "200 eV": 4.24, "500 eV": 2.44, "1000 eV": 1.47}, "its_peak": {"eV": 71, "Å²": 5.69}, "BEB_rate_coefficient_for_Maxwellian_electrons_m³_per_s": {"kT = 2 eV": {"value": 6.9e-17, "with_the_methods'_highest_and_lowest_ionisation_energies": [6.3e-17, 8.1e-17]}, "kT = 3 eV": {"value": 7.7e-16, "with_the_methods'_highest_and_lowest_ionisation_energies": [7.3e-16, 8.5e-16]}, "kT = 5 eV": {"value": 6.2e-15, "with_the_methods'_highest_and_lowest_ionisation_energies": [6e-15, 6.6e-15]}, "kT = 10 eV": {"value": 3.7e-14, "with_the_methods'_highest_and_lowest_ionisation_energies": [3.6e-14, 3.8e-14]}}, "on_G₀W₀'s_levels": {"G₀W₀_levels_[binding_eV,kinetic_eV,electrons,make-up]": [[12.2, 22.6, 2, "55% H 1s, 31% B 2p"], [12.4, 29.1, 2, "46% C 2p, 27% B 2p"], [14.4, 25.3, 2, "57% C 2p, 36% H 1s"], [15.0, 23.6, 2, "49% C 2p, 35% H 1s"], [17.1, 26.2, 2, "39% H 1s, 35% B 2s"], [23.1, 34.0, 2, "49% C 2s, 34% H 1s"], [186.5, 296.2, 2, "99% B 1s", "DFT's"], [278.9, 435.4, 2, "99% C 1s", "DFT's"]], "BEB_cross_section_Å²": {"15 eV": 0.524, "20 eV": 2.01, "30 eV": 4.13, "50 eV": 5.71, "70 eV": 5.97, "100 eV": 5.73, "200 eV": 4.43, "500 eV": 2.54, "1000 eV": 1.53}, "its_peak": {"eV": 70, "Å²": 5.97}, "BEB_rate_coefficient_for_Maxwellian_electrons_m³_per_s": {"kT = 2 eV": 7.2e-17, "kT = 3 eV": 8.2e-16, "kT = 5 eV": 6.7e-15, "kT = 10 eV": 3.9e-14}, "agreement": "Its first level, at 12.25 eV, is 3% above ωB97M-V's vertical ionisation energy. Its peak is 5% above that on Hartree–Fock's levels, and its rate at kT = 3 eV is 6% above theirs."}, "in_ωB97M-V": {"dipole_moment_D": 0.66, "mean_polarisability_Å³": 4.43}, "atoms_in_ωB97X-D3(BJ)_Å": "B 0.000 0.000 0.000; H -0.622 1.020 -0.107; H 0.835 -0.066 0.858; C -0.328 -1.233 -0.893; H 0.495 -1.940 -1.020; H -1.106 -1.770 -0.323; H -0.774 -0.993 -1.861", "run_times": ["ωB97X-D3(BJ) relaxations of a neutral species, with its vibrations, and its single points in four functionals and with spin–orbit coupling, and its ions at that structure, its Hartree–Fock orbitals and its dipole in small fields, in PySCF (7 atoms): 124 s on 4 vCPUs (AMD EPYC).", "ωB97X-D3(BJ) single points of a neutral and its cation, with the neutral's Hartree–Fock orbitals and G0W0 levels, in PySCF (7 atoms): 8 s on 4 vCPUs (AMD EPYC)."]}